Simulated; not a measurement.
{"formula": "TaCrP", "space_group": "P4/nmm", "property": "magnetic ground state among collinear orders", "method": {"name": "r²SCAN", "program": "dft", "known_error": "On metals of V to Ni other than oxides and halides in our tests, it told rightly whether a magnet has a net moment or is an antiferromagnet in 82 of 96, made strong magnets' net moments 14% too large on average, and gave moments to 13 of 22 that have no magnetic order. Its competing phases and elements may have used any of our builds. Put on one zero, their energies agreed within 0.13 meV per atom in nine of ten, but about one magnetic run in fifty ended in another state."}, "notes": ["The moments are spins alone, and a site's is that within a sphere whose radius is about 0.4 of its atom's shortest bond.", "The values with spin–orbit coupling rest on a further run, with no atom moved and the spins started along c. All the others leave it out.", "r²SCAN puts the magnetic metals Cr, Fe and Co too low in energy beside many of their compounds, so one that has been made can seem unstable, most of all where that element is among its competing phases.", "Plain r²SCAN's moments in the antiferromagnetic metals that we tested were about right where the measured ones are large, but 1 to 2 μB too high where those are about 2 μB or less. Plain r²SCAN also gives moments, small or large, to many metals that have no magnetic order."], "caution": "Some of these results are doubtful; see the notes after them.", "values": {"magnetic_order": "antiferromagnetic", "kind_of_order_is_decided_in_this_method": true, "net_moment_μB_per_formula_unit": 0.0, "site_moments_μB": {"Cr": [1.54, -1.54]}, "with_spin_orbit": {"sizes_of_spin_moments_μB": {"Cr": 1.52}}, "without_it_on_the_same_k_points": {"sizes_of_spin_moments_μB": {"Cr": 1.52}}, "list_of_orders": [{"order": "the ground state's order (spins opposed in all of the Cr–Cr pairs at 2.50 Å and none at 6.44 Å)", "energy_meV_per_magnetic_atom": -101}, {"order": "spins opposed in all of the Cr–Cr pairs at 2.50 Å and half at 6.44 Å", "energy_meV_per_magnetic_atom": -99}, {"order": "spins opposed in all of the Cr–Cr pairs at 2.50 Å and all at 6.44 Å", "energy_meV_per_magnetic_atom": -93}, {"order": "spins opposed in 3/4 of the Cr–Cr pairs at 2.50 Å and none at 6.44 Å", "energy_meV_per_magnetic_atom": -27}, {"order": "parallel spins (0.8 μB on Cr)", "energy_meV_per_magnetic_atom": 0}]}, "structure": {"origin_choice": 2, "cell": {"a": 3.531, "c": 6.487}, "sites": [["Ta", "2c", 0.25, 0.25, 0.3521], ["Cr", "2a", 0.75, 0.25, 0], ["P", "2c", 0.25, 0.25, 0.7502]], "relaxed_in": "r²SCAN", "starting_structure": "a calculated one from the Alexandria database"}, "ground_state": {"method": "r²SCAN", "program": "dft", "energy_above_hull_meV_per_atom": 66}, "notes_on_the_results": {"notes": ["By their coarse meshes of k-points, the list's energies can be several meV off.", "The crystal lies 66 meV per atom above another structure of this formula, one from the Materials Project in space group Pnma.", "Spins are opposed in all of the Cr–Cr pairs at 2.50 Å and in none at 3.53 Å. The spins form alternating (100) layers, 1.8 Å apart.", "This is the lowest state found from 17 collinear starts. The list's distances and energies, per Cr, are from rougher runs with fewer k-points, on the structure relaxed from parallel spins. With the two compared states relaxed and with the full k-points, this state lies 109 meV per Cr below parallel spins. The list leaves out further states, from −13.0 up."]}}